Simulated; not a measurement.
{"formula": "Rb2KRhF6", "space_group": "Fm-3m", "property": "lattice thermal conductivity", "of": {"temperature_K": 300}, "method": {"name": "harmonic phonons by finite displacements in r²SCAN", "program": "Our DFT code for the forces and phonopy 4.13 for the interpolation, with our own scripts for the force constants and sums", "known_error": "In our tests of r²SCAN, 11 of 136 crystals with a measured structure had an imaginary mode, and in 7 crystals whose lowest mode was at 20i to 73i cm⁻¹, VASP's lay within 9 cm⁻¹ of it."}, "notes": ["The remaining notes are on the crystal's structure and ground state.", "In our tests on compounds of Rh, Ir, Pd, Pt or Au with oxygen or a halogen, the gap in r²SCAN was typically 30 to 50% narrower than HSE06's, which may itself be too wide."], "caution": "Some of these results are doubtful; see the notes after them.", "values": {"conductivity_W_per_m_K": null}, "structure": {"cell": {"a": 8.902}, "sites": [["Rb", "8c", 0.25, 0.25, 0.25], ["K", "4a", 0, 0, 0], ["Rh", "4b", 0.5, 0.5, 0.5], ["F", "24e", 0.2776, 0, 0]], "relaxed_in": "r²SCAN", "starting_structure": "a measured one from the Crystallography Open Database"}, "ground_state": {"method": "r²SCAN", "program": "our DFT code", "energy_above_hull_meV_per_atom": 0, "magnetic_order": "none"}, "notes_on_the_results": {"notes": ["No conductivity was calculated, since the Boltzmann equation needs every phonon to be real.", "There are imaginary modes at 6 of the 6 wavevectors that were calculated. The lowest calculated mode is 53i cm⁻¹ at Γ. It has 100% of its kinetic energy on F. F moves furthest. So the crystal would distort at 0 K, unless zero-point motion prevents it. Heat can make such a structure stable, which harmonic phonons can't show."]}, "run_times": {"this_property": ["Our DFT code, r²SCAN single point, 5 runs (10 atoms, 128 k-points): 9 to 25 s each on 4 vCPUs (AMD EPYC), summing to 1.8 min.", "Our DFT code, r²SCAN single point, 20 runs: from 12 s (20 atoms, 64 k-points) to 35 s (40 atoms, 32 k-points) on 16 vCPUs, summing to 8.1 min.", "Our DFT code, r²SCAN DFPT permittivity and Born charges with their ground state (10 atoms, 5×5×5 k-mesh, further k-points of its own for the field's response): 9 s on 16 vCPUs (AMD EPYC).", "phonopy, phonon spectrum and thermal properties from given force constants (10 atoms): 3 s on 4 vCPUs (AMD EPYC).", "phonopy, phonon density of states from given force constants (10 atoms): 3 s on 4 vCPUs (AMD EPYC).", "Together these used 2.3 vCPU-hours."]}}